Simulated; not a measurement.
{"formula": "Li5Ca9(BO3)7F2", "space_group": "P1", "property": "elastic stiffness", "method": {"name": "r²SCAN, from the stresses under strains of about 1% with the atoms relaxed, at 0 K", "program": "dft", "known_error": "In our tests of r²SCAN on semiconductors and insulators without moments, the bulk modulus was typically 6% from the measured one (167 crystals), and the shear modulus 4%, mostly too high (57)."}, "notes": ["The constants are the independent ones, in Voigt's notation, with x along a and y in the plane of a and b.", "The first three moduli are a polycrystal's, as Hill's means of Reuss's and Voigt's bounds, and they give the sound speeds and the Debye temperature. The hydrostatic bulk modulus is a single crystal's, in the limit of zero pressure. The minimum conductivity is Cahill's estimate of what vibrations alone would carry in the same solid fully disordered, at high temperature, and isn't the crystal's.", "An elastically stable crystal can still have unstable vibrations.", "The remaining notes are on the crystal's structure and ground state.", "The gap in r²SCAN is typically 20 to 30% too narrow, by our tests."], "caution": "The crystal's structure or ground state is in some doubt; see the notes after the results.", "structure": {"cell": {"a": 3.545, "b": 12.838, "c": 12.892, "alpha": 60.12, "beta": 88.17, "gamma": 87.96}, "sites": [["Li", "1a", 0, 0, 0], ["Li", "1a", 0.0281, 0.4481, 0.8853], ["Li", "1a", 0.0721, 0.6761, 0.4764], ["Li", "1a", 0.5233, 0.1156, 0.5116], ["Li", "1a", 0.9917, 0.5174, 0.161], ["Ca", "1a", 0.0175, 0.8594, 0.7197], ["Ca", "1a", 0.0532, 0.0941, 0.3313], ["Ca", "1a", 0.4678, 0.5204, 0.3678], ["Ca", "1a", 0.497, 0.7972, 0.9961], ["Ca", "1a", 0.4982, 0.2297, 0.8465], ["Ca", "1a", 0.524, 0.3548, 0.1005], ["Ca", "1a", 0.5417, 0.62, 0.6965], ["Ca", "1a", 0.6018, 0.8839, 0.27], ["Ca", "1a", 0.9971, 0.2518, 0.5878], ["B", "1a", 0.0166, 0.6124, 0.9268], ["B", "1a", 0.0234, 0.7279, 0.2137], ["B", "1a", 0.0411, 0.1377, 0.0949], ["B", "1a", 0.5003, 0.0283, 0.8014], ["B", "1a", 0.5097, 0.3177, 0.3359], ["B", "1a", 0.5574, 0.8501, 0.5031], ["B", "1a", 1.0077, 0.4484, 0.6232], ["O", "1a", 0.0121, 0.4942, 0.0187], ["O", "1a", 0.0123, 0.7074, 0.9477], ["O", "1a", -0.0027, 0.3314, 0.7157], ["O", "1a", 0.0252, 0.6331, 0.8106], ["O", "1a", 0.041, 0.2295, 0.1221], ["O", "1a", 0.0634, 0.5414, 0.6439], ["O", "1a", 0.0928, 0.0208, 0.1887], ["O", "1a", 0.1577, 0.7377, 0.3075], ["O", "1a", 0.4979, 0.011, 0.9162], ["O", "1a", 0.4913, 0.4306, 0.2372], ["O", "1a", 0.5006, 0.9281, 0.7877], ["O", "1a", 0.5027, 0.1428, 0.7056], ["O", "1a", 0.5033, 0.3031, 0.4497], ["O", "1a", 0.5296, 0.8312, 0.6178], ["O", "1a", 0.5344, 0.2175, 0.3231], ["O", "1a", 0.5649, 0.963, 0.4043], ["O", "1a", 0.5781, 0.7524, 0.4851], ["O", "1a", 0.9543, 0.8293, 0.1056], ["O", "1a", 0.9597, 0.6161, 0.2296], ["O", "1a", 0.9655, 0.47, 0.5069], ["O", "1a", 0.9878, 0.1605, 0.9812], ["F", "1a", 0.0246, 0.0719, 0.5425], ["F", "1a", 0.5305, 0.4078, 0.8845]], "relaxed_in": "r²SCAN", "starting_structure": "a measured one from the Crystallography Open Database"}, "values": {"bulk_modulus_GPa": 89.0, "shear_modulus_GPa": 35.1, "young_modulus_GPa": 93.0, "poisson_ratio": 0.33, "elastically_stable": true, "elastic_constants_GPa": {"C11": 131, "C12": 62.4, "C13": 61.6, "C22": 168, "C23": 56.2, "C33": 154, "C44": 50.0, "C55": 22.0, "C66": 26.1, "C14": -0.1, "C15": 2.1, "C16": 4.3, "C24": -0.2, "C25": 1.9, "C26": 9.3, "C34": -3.3, "C35": 7.7, "C36": 5.7, "C45": 3.6, "C46": 2.2, "C56": 4.2}, "density_g_per_cm3": 2.76, "hydrostatic_bulk_modulus_GPa": 87.8, "bulk_modulus_bounds_GPa": [87.8, 90.3], "shear_modulus_bounds_GPa": [32.3, 37.8], "universal_anisotropy_index": 0.87, "bulk_over_shear_modulus": 2.54, "young_moduli_along_x_y_z_GPa": [95.7, 130, 117], "linear_compressibilities_along_x_y_z_per_TPa": [4.44, 3.22, 3.73], "longitudinal_sound_speed_km_per_s": 7.01, "transverse_sound_speed_km_per_s": 3.56, "mean_sound_speed_km_per_s": 3.99, "debye_temperature_K": 526, "minimum_lattice_thermal_conductivity_W_per_m_K": 1.5}, "ground_state": {"method": "r²SCAN", "program": "dft", "energy_above_hull_meV_per_atom": 5, "magnetic_order": "none"}, "notes_on_the_results": {"notes": ["The remaining notes are on the crystal's structure and ground state.", "The crystal's relaxation moved far from the starting structure."]}, "run_times": {"this_property": ["r²SCAN relaxation in a fixed cell for the elastic constants, 13 runs (44 atoms, 48 k-points): from 46 s (3 steps) to 94 s (6 steps) on 16 vCPUs (AMD EPYC), summing to 16 min."]}}